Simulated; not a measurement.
{"formula": "Sr2CaPt", "space_group": "Pnma", "property": "electric field gradients and quadrupole couplings", "method": {"name": "r²SCAN", "program": "dft", "known_error": "These runs use's own PAW data, which differ from the ground state's."}, "notes": ["The gradients are for atoms at rest. Vzz is the tensor's principal value of largest size. A coupling is the size of eQVzz/h, for the isotope's tabulated quadrupole moment Q (Stone, IAEA, INDC(NDS)-0833, 2021).", "Spin–orbit coupling is left out, which can move the gradients at and beside Pt. In our tests it moved some heavy elements' by next to nothing, and Bi's in Bi₂Se₃ by over half.", "We haven't compared a gradient at Pt with measurement, so the known error doesn't cover it."], "caution": "Some of these results are doubtful; see the notes after them.", "values": {"sites": {"Sr": {"Vzz_1e21_V_per_m2": 3.57, "asymmetry": 0.65, "isotope": "87Sr", "quadrupole_coupling_size_MHz": 26.3, "highest_NQR_line_MHz": 4.24}, "Ca": {"Vzz_1e21_V_per_m2": -3.68, "asymmetry": 0.27, "isotope": "43Ca", "quadrupole_coupling_size_MHz": 3.63, "highest_NQR_line_MHz": 0.771}, "Pt": {"Vzz_1e21_V_per_m2": 9.42, "asymmetry": 0.95, "Vzz_axis": "at 22° to its shortest bond (to Ca)"}}}, "structure": {"cell": {"a": 7.917, "b": 10.157, "c": 7.045}, "sites": [["Sr", "8d", 0.1673, 0.0702, 0.1748], ["Ca", "4c", 0.0535, 0.25, 0.6657], ["Pt", "4c", 0.3736, 0.25, 0.476]], "relaxed_in": "r²SCAN", "starting_structure": "a calculated one from the Alexandria database"}, "ground_state": {"method": "r²SCAN", "program": "dft", "energy_above_hull_meV_per_atom": 33, "magnetic_order": null}, "notes_on_the_results": {"notes": ["By Löwdin's projections in the DFT code, Pt's d orbitals hold 9.21 electrons, and dxy + dx²−y² − (dxz + dyz)/2 − dz² is +0.01, with z along the axis of Vzz. These counts move charge from anions to cations, so they compare only between sites with like neighbours, and to about 0.03 electron. A positive imbalance makes Vzz more positive, but uneven p orbitals, which aren't counted, often outweigh it.", "The gradient at Pt is what is left of large parts that cancel.", "At Sr and Ca, a coarser mesh of k-points may change the gradient by up to a quarter, or by 0.04 × 10²¹ V/m² where it is small.", "Where the asymmetry is near 1, Vzz's sign and axis say little."]}, "run_times": {"this_property": ["r²SCAN single point with electric field gradients (16 atoms, 336 k-points): 1.9 min on 4 vCPUs (Intel Xeon).", "r²SCAN single point with electric field gradients on a coarser k-mesh as a check (16 atoms, 160 k-points): 65 s on 4 vCPUs (Intel Xeon).", "r²SCAN single point (16 atoms, 160 k-points): 21 s on 16 vCPUs (AMD EPYC).", "Together these used 17 vCPU-minutes."]}}